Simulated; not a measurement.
{"formula": "C16H32CoN6O14", "space_group": "P-1", "property": "Bader charges", "method": {"name": "r²SCAN+rVV10, with Bader's analysis of the density", "program": "our DFT code", "known_error": "In our tests on over 100 crystals, our DFT code's and VASP's mean charges of an element differed by 0.01 e in the median, and by about 0.3 e at most, in perchlorates, where our DFT code's match a calculation with all the electrons."}, "notes": ["Sites are numbered by element in the order of the structure's list, and are given only where an element's atoms differ by 0.05 e or more.", "A Bader charge is not an oxidation state: in a salt it's usually smaller, and in an alloy it also counts how the atoms share the space.", "Our own script averages the atoms' charges, and gives any maximum of the density on a bond between two like atoms of a non-metal or metalloid to those atoms.", "The remaining notes are on the crystal's structure and ground state.", "Without a U, the gap in r²SCAN+rVV10 of a compound with moments on an open d shell can be several times too narrow.", "r²SCAN+rVV10 can choose the wrong magnetic order, or give one to a crystal that really has none."], "caution": "The crystal's structure or ground state is in some doubt; see the notes after the results.", "values": {"mean_charges_e": {"N": -0.54, "H": 0.43, "Co": 1.44, "C": 0.36, "O": -1.27}, "charges_of_unlike_sites_e": {"N1": -0.06, "N2": -0.7, "N3": -0.86, "H1": 0.1, "H2": 0.12, "H3": 0.65, "H4": 0.64, "H5": 0.1, "H6": 0.65, "H7": 0.63, "H8": 0.09, "H9": 0.64, "H10": 0.62, "H11": 0.64, "H12": 0.08, "H13": 0.07, "H14": 0.63, "H15": 0.63, "H16": 0.63, "C1": 0.33, "C2": 0.44, "C3": 0.38, "C4": 1.77, "C5": 0.01, "C6": 0.0, "C7": -0.03, "C8": -0.03}, "mean_basin_volumes_Å3": {"N": 11.4, "H": 3.3, "Co": 9.2, "C": 9.5, "O": 17.5}}, "structure": {"cell": {"a": 7.426, "b": 8.741, "c": 9.747, "alpha": 108.47, "beta": 96.24, "gamma": 96.22}, "sites": [["N", "2i", 0.0184, 0.1334, 0.3229], ["N", "2i", 0.0612, 0.1726, 0.2106], ["N", "2i", 0.0858, 0.2588, 0.4447], ["H", "2i", 0.0375, 0.3708, 0.6562], ["H", "2i", 0.0553, 0.8389, 0.4241], ["H", "2i", 0.1476, 0.7347, 0.0133], ["H", "2i", 0.2032, 0.8784, 0.1654], ["H", "2i", 0.217, 0.3828, 0.065], ["H", "2i", 0.2635, 0.1405, 0.8896], ["H", "2i", 0.2473, 0.4784, 0.8647], ["H", "2i", 0.2831, 0.5814, 0.6158], ["H", "2i", 0.3169, 0.9709, 0.8957], ["H", "2i", 0.3245, 0.6486, 0.852], ["H", "2i", 0.3338, 0.0313, 0.4048], ["H", "2i", 0.3891, 0.6551, 0.2137], ["H", "2i", 0.4195, 0.7521, 0.4823], ["H", "2i", 0.4438, 0.147, 0.0918], ["H", "2i", 0.4927, 0.9457, 0.3384], ["H", "2i", 0.4917, 0.1291, 0.242], ["Co", "1a", 0, 0, 0], ["C", "2i", 0.0637, 0.2523, 0.5882], ["C", "2i", 0.1591, 0.3269, 0.2588], ["C", "2i", 0.1768, 0.3837, 0.412], ["C", "2i", 0.2283, 0.2023, 0.6632], ["C", "2i", 0.2339, 0.4242, 0.1833], ["C", "2i", 0.2699, 0.5377, 0.4976], ["C", "2i", 0.3277, 0.576, 0.2674], ["C", "2i", 0.3454, 0.6315, 0.4218], ["O", "2i", 0.1061, 0.8305, 0.0805], ["O", "2i", 0.2271, 0.5916, 0.8847], ["O", "2i", 0.2618, 0.0667, 0.9494], ["O", "2i", 0.266, 0.2679, 0.7996], ["O", "2i", 0.3099, 0.0966, 0.5855], ["O", "2i", 0.3817, 0.9899, 0.3118], ["O", "2i", 0.4528, 0.8278, 0.8282]], "relaxed_in": "r²SCAN+rVV10", "starting_structure": "a measured one from the Crystallography Open Database"}, "ground_state": {"method": "r²SCAN+rVV10", "program": "our DFT code", "energy_above_hull_meV_per_atom": 154, "magnetic_order": "ferromagnetic", "kind_of_order_is_decided_in_this_method": false}, "notes_on_the_results": {"notes": ["The remaining notes are on the crystal's structure and ground state.", "Its volume ends 6% smaller than in the measured structure from which it began. The calculation leaves out thermal and zero-point expansion.", "The magnetic order is undecided, since the lowest states are too close to rank with confidence. The spins lie 7.4 Å or more apart and hardly couple, so they would be paramagnetic at all but the lowest temperatures."]}, "run_times": {"this_property": ["Our DFT code, r²SCAN+rVV10 single point with Bader charges (69 atoms, 80 k-points, spin-polarised): 9.5 min on 32 vCPUs (Intel Xeon)."]}}